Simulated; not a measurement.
{"formula": "MnAgAl2", "space_group": "P4/mmm", "property": "magnetic moments under pressure", "method": {"name": "r²SCAN, from cells of slightly less and more volume with the shape and atoms relaxed, at 0 K", "program": "dft", "known_error": "In our tests of r²SCAN on three strongly magnetic metals, the net moment's fall with pressure was within 12% of the measured one in two of them, but three times too small in YFe₂, and in 29 crystals whose d ln m/d ln V was 1 or more, another meta-GGA found no magnetic order in half, and typically differed by a factor of two in the rest."}, "notes": ["The remaining notes are on the crystal's structure and ground state.", "r²SCAN can give a metal moments that are too large, or that the real one lacks, and can choose the wrong order."], "structure": {"cell": {"a": 2.826, "c": 7.503}, "sites": [["Mn", "1a", 0, 0, 0], ["Ag", "1b", 0, 0, 0.5], ["Al", "2h", 0.5, 0.5, 0.2296]], "relaxed_in": "r²SCAN", "starting_structure": "a calculated one from the Alexandria database"}, "values": {"log_moment_slope_with_log_volume": 1.02, "hydrostatic_bulk_modulus_GPa": 106}, "ground_state": {"method": "r²SCAN", "program": "dft", "energy_above_hull_meV_per_atom": 27, "magnetic_order": "antiferromagnetic"}, "notes_on_the_results": {"notes": ["With 2% less and more volume (steps of 0.02 in ln V), and the shape and atoms relaxed, in the same magnetic order, the pressure changes by +2.21 and −2.02 GPa, which is a bulk modulus of 106 GPa. Each 1% of volume changes a by 0.28% and c by 0.44%.", "The integral of the spin density's size, which is 0.89 μB per atom, changes by −2.09% when squeezed and by +1.99% when stretched, so d ln m/d ln V is 1.02."]}, "run_times": {"this_property": ["r²SCAN relaxation in a fixed cell, 7 runs (8 atoms, 784 k-points, spin-polarised): from 10 s (1 step) to 27 s (3 steps) on 16 vCPUs (Intel Xeon), summing to 1.8 min."]}}